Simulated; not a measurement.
{"formula": "ZnCr2O4", "space_group": "Fd-3m", "property": "the electronic and static permittivities, Born charges and optical vibrations at Γ", "method": {"name": "the dielectric response, starting from the crystal as relaxed in r²SCANh", "program": "our DFT code", "run_in": "PBEsol+U", "as_run": ["Perturbation theory here doesn't take r²SCANh with spin, so the crystal was relaxed again in PBEsol+U, with a U of 2.8 eV on Cr. Its cell is then 0.4% larger, and its gap on the k-mesh is 2.73 eV."], "in_general": "Perturbation theory gives the electronic permittivity and Born charges, without dispersion corrections. Where it can't take the ground state's functional, the crystal is relaxed in another. Harmonic vibrations give the ions' part. Against measurements, r²SCAN's electronic permittivity was typically 5% off (HSE06's 2%), at worst 31% high or 66% low, and the top frequency 3%. Across 120 crystals, r²SCAN's static permittivity was typically 4% off below 20, and 21% above. Our DFT code gives the electrons' response and force constants. A repeat uses VASP. Our own scripts take slopes where VASP gives only forces or Berry phases, impose symmetry and sum rules, find the modes, and apply Gonze and Lee's formulas.", "caveats": ["In our tests on other crystals, without a U, PBEsol's electronic permittivity was typically 10% above measurement, and more at narrow gaps."]}, "notes": ["Our DFT code calculated the response to a field and the vibrations at Γ by perturbation theory in PBEsol+U, for the relaxed crystal, in its magnetic order and averaged over that order's domains."], "values": {"electronic_permittivity": 5.23, "static_permittivity": 9.9, "refractive_index": 2.287, "birefringence": 0, "lowest_optical_vibration_at_Γ_in_cm⁻¹": 178, "highest_vibration_at_Γ_without_the_longitudinal_shift_in_cm⁻¹": 665, "highest_vibration_at_Γ_with_the_longitudinal_shift_in_cm⁻¹": 686}, "structure": {"origin_choice": 2, "cell": {"a": 8.304}, "sites": [["Zn", "8a", 0.125, 0.125, 0.125], ["Cr", "16d", 0.5, 0.5, 0.5], ["O", "32e", 0.2613, 0.2613, 0.2613]], "relaxed_in": "r²SCANh", "starting_structure": "a measured one from the Crystallography Open Database"}, "notes_on_the_results": {"notes": ["Perturbation theory here doesn't take r²SCANh with spin, so the crystal was relaxed again in PBEsol+U, with a U of 2.8 eV on Cr. Its cell is then 0.4% larger, and its gap on the k-mesh is 2.73 eV. In our tests on other crystals, without a U, PBEsol's electronic permittivity was typically 10% above measurement, and more at narrow gaps.", "Electronic permittivity ε∞, with the ions held: 5.23. Well below the gap and above the vibrations, the mean gives a refractive index of 2.287.", "Born charges in e, as means over directions: Zn +2.30, Cr +2.89 (principal values +2.29, +2.29 and +4.10), O −2.02.", "Static permittivity, with the ions free and the cell held: 9.85. Of the 4.62 that the ions add to the mean, 2.98 comes from the vibration at 495 cm⁻¹ (kinetic energy 66% O and 34% Cr), 0.79 from that at 181 cm⁻¹ (56% Zn, 29% Cr and 14% O) and 0.55 from that at 601 cm⁻¹ (77% O and 23% Cr). The polar vibrations' mean frequency, weighted by what each adds and taken over inverse squares, is 339 cm⁻¹.", "Optical vibrations at Γ, without the longitudinal shift, in cm⁻¹: 178 (×3), 181* (×3), 203 (×3), 307 (×2), 355* (×3), 431 (×3), 444, 450 (×2), 463 (×3), 480 (×2), 495* (×3), 498 (×3), 588 (×3), 601* (×3), 640, 665. Those marked * are infrared-active. The lowest one's kinetic energy is 95% Zn, and the highest one's 100% O. With the field that a long polar wave brings, the highest frequency in any direction is 686 cm⁻¹, and that vibration's kinetic energy is 72% O and 26% Cr."]}, "run_times": {"this_calculation": ["Our DFT code, PBEsol+U single point, 2 runs (28 atoms, spin-polarised): 30 s (36 k-points) and 76 s (150 k-points) on 4 vCPUs (Intel Xeon).", "Our DFT code, PBEsol+U relaxation (28 atoms, 36 k-points, spin-polarised, 4 steps): 40 s on 16 vCPUs (Intel Xeon).", "Our DFT code, PBEsol+U single point with band energies, 3 runs (28 atoms, 150 k-points, spin-polarised): from 43 s (bands at 19 k-points) to 1.8 min (bands at 34 k-points) on 16 vCPUs, summing to 3.4 min.", "Our DFT code, PBEsol+U DFPT Γ-point phonons, permittivity and Born charges with their ground state (28 atoms, 64 k-points, spin-polarised): 30 min on 16 vCPUs (AMD EPYC).", "Together these used 9.1 vCPU-hours."]}}